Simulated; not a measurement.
{"formula": "CeC2", "space_group": "I4/mmm", "property": "relaxed structure and ground state", "method": {"name": "MS2", "program": "VASP 6.6.1", "in_general": "The crystal is relaxed with density functional theory in VASP, a plane-wave PAW code, using MS2, a meta-GGA functional, with spin. DFT starts from a learned potential's guess (PET-MAD or PET-OMat) where that lies near the starting structure, and from the starting structure too where the guess goes far. A few collinear magnetic orders are tried wherever a moment survives, and the relaxation keeps the starting symmetry unless such an order lowers it. All this is at 0 K, for perfectly ordered crystals, without zero-point energy, spin–orbit coupling, a Hubbard U or long-range dispersion forces. VASP gives the energies, forces and stresses, and our own optimiser moves the atoms and the cell, with the stress corrected for the finite cutoff. In our tests, runs on one structure settled in states up to 0.17 eV per atom apart, and volumes were up to 8% too small.", "caveats": ["In our tests on magnetic metals, MS2's runs in VASP on one structure settled in states up to 0.17 eV per atom apart."]}, "notes": ["Ce's 4f electrons are in the valence. Functionals often place such levels poorly, and we haven't tested MS2 on them."], "structure": {"cell": {"a": 3.792, "c": 6.379}, "sites": [["Ce", "2a", 0, 0, 0], ["C", "4e", 0, 0, 0.3983]], "relaxed_in": "MS2", "starting_structure": "a measured one from the Crystallography Open Database", "before_relaxation": {"space_group": "I4/mmm", "cell": {"a": 3.875, "c": 6.477}, "sites": [["Ce", "2a", 0, 0, 0], ["C", "4e", 0, 0, 0.4011]]}}, "values": {"volume_Å3_per_atom": 15.29, "density_g_per_cm3": 5.94, "formation_energy_eV_per_atom": -0.176, "band_gap_eV": 0.0, "magnetic_order": "antiferromagnetic", "net_spin_moment_μB_per_formula_unit": 0.0, "largest_atomic_spin_moment_μB": 0.75}, "measured": ["Measured at an unlisted temperature: a = 3.875 Å and c = 6.477 Å (Atoji, Journal of Chemical Physics 46, 1891, 1967; COD 1528322). The relaxed volume is 5.7% smaller. In the measured cell, the relaxed fractional coordinates put every atom within 0.02 Å of its measured place."], "notes_on_the_results": {"notes": ["Relaxed CeC₂: space group I4/mmm, 3 atoms in the primitive cell, 15.29 Å³ per atom, 5.94 g/cm³", "Neighbours: Ce has 10 C (2 at 2.54 and 8 at 2.76 Å) and 4 Ce at 3.79 Å. C has 1 C at 1.30 Å and 5 Ce (1 at 2.54 and 4 at 2.76 Å).", "Formation energy: −0.176 eV per atom, from fcc Ce (space group Fm-3m) and graphite (space group P6_3/mmc).", "Magnetism: antiferromagnetic, with no net moment. Spins are parallel out to 3.79 Å, and opposed in all of the Ce–Ce pairs at 4.17 Å and in none at 5.36 Å. The spins form alternating (001) layers, 3.2 Å apart. The moments within atomic spheres, whose radii are about 0.4 of each atom's shortest bond and so grow with it, are Ce ±0.75 μB.", "This is the lowest state found from nine collinear starts. On the structure relaxed from parallel spins, rougher runs with fewer k-points give the states these energies in meV per Ce, by the share of Ce–Ce pairs that are opposed: this order (none at 3.80 Å, all at 4.17 Å and none at 6.38 Å), −3.5; none at 3.80 Å, half at 4.17 Å and all at 6.38 Å, −3.2; parallel, 0; half at 3.80 Å, 1/4 at 4.17 Å and none at 6.38 Å, +3.5; all at 3.80 Å, half at 4.17 Å and all at 6.38 Å, +5.3. With each relaxed and with the full k-points, this state lies 7.7 meV per Ce below parallel spins. The list leaves out further states, from +5.4 up.", "Band gap (MS2): none, so it is a metal. The density of states at the Fermi level, averaged over about 0.1 eV, is 0.70 per eV per atom."]}, "run_times": {"this_calculation": ["VASP, MS2 single point, 11 runs (light settings): from 25 s (3 atoms, 576 k-points) to 50 min (6 atoms, 288 k-points, spin-polarised) on 4 vCPUs, summing to 1.7 h.", "VASP, MS2 single point (6 atoms, 1,176 k-points, spin-polarised): 3.3 min on 16 vCPUs (Intel Xeon).", "The learned potential PET-OMat, finite-difference Hessian to precondition DFT's relaxation, 4 runs: from 10 s (3 atoms) to 12 s (6 atoms) on 4 vCPUs (AMD EPYC), summing to 43 s.", "VASP, MS2 relaxation (3 atoms, 432 k-points, spin-polarised, 4 steps): 11 min on 4 vCPUs (AMD EPYC).", "VASP, MS2 relaxation, 3 runs (spin-polarised, 3 steps): from 3.5 min (3 atoms, 2,400 k-points) to 7.0 min (6 atoms, 1,176 k-points) on 16 vCPUs, summing to 14 min.", "VASP, MS2 single point with band energies (6 atoms, 1,176 k-points, bands at 144 k-points, spin-polarised): 5.8 min on 16 vCPUs (Intel Xeon).", "Together these used 14 vCPU-hours."]}}